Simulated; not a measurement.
{"formula": "Bi4Ti3O12", "space_group": "Pc", "property": "point defect", "of": {"defect": "O vacancy", "site": ["O", "2a", 0.5661, 0.4633, 0.6677]}, "method": {"name": "HSE06 supercell at one k-point, with the atoms held where r²SCAN left them after a search in PBEsol, and corrected for its size", "program": "VASP 6.6.1, with our DFT code for the band gap and the permittivities, and pydefect 0.10.1 for the correction", "known_error": "Seven anion vacancies' levels were 0.5 eV from measured ones on average."}, "notes": ["In such a compound of Bi and Ti, HSE06's gap may be too wide as well as too narrow, and the levels' depths err with it.", "The remaining notes are on the crystal's structure and ground state.", "With spin–orbit coupling a gap in r²SCAN is usually too narrow, so it needn't be nearer the real one than the gap without."], "caution": "Some of these results are doubtful; see the notes after them.", "values": {"host_band_gap_eV": 3.83, "stable_charges": [2, 0], "further_charges_may_be_stable": true, "transition_levels": [{"charges": "+2/0", "above_valence_band_eV": 3.0, "below_conduction_band_eV": 0.83}]}, "structure": {"cell": {"a": 16.789, "b": 5.41, "c": 5.464, "beta": 99.33}, "sites": [["Bi", "2a", 0, 0.227, 0], ["Bi", "2a", 0.154, 0.2712, 0.5815], ["Bi", "2a", 0.4459, 0.2464, 0.7437], ["Bi", "2a", 0.7114, 0.25, 0.8803], ["Ti", "2a", 0.3225, 0.2508, 0.2317], ["Ti", "2a", 0.5814, 0.2524, 0.3573], ["Ti", "2a", 0.8346, 0.252, 0.49], ["O", "2a", 0.0782, 0.4896, 0.8176], ["O", "2a", 0.0784, 0.01, 0.3177], ["O", "2a", 0.2183, 0.3041, 0.1861], ["O", "2a", 0.3347, 0.0352, 0.5378], ["O", "2a", 0.3584, 0.4838, 1.0006], ["O", "2a", 0.4656, 0.1856, 0.348], ["O", "2a", 0.5661, 0.4633, 0.6677], ["O", "2a", 0.6004, 0.0267, 0.1244], ["O", "2a", 0.6983, 0.3229, 0.4671], ["O", "2a", 0.8001, 0.0282, 0.2177], ["O", "2a", 0.8276, 0.4515, 0.8026], ["O", "2a", 0.9397, 0.191, 0.5527]], "relaxed_in": "r²SCAN", "starting_structure": "a calculated one from the Materials Project"}, "ground_state": {"method": "r²SCAN", "program": "our DFT code", "energy_above_hull_meV_per_atom": 0, "magnetic_order": "none"}, "notes_on_the_results": {"notes": ["Charges from +2 to 0 were calculated, in a supercell of 152 atoms whose images lie 10.9 Å apart. There, at one mean-value k-point, away from Γ, VASP relaxed nine defect structures with PBEsol, and then, with r²SCAN, the best at each charge that the defect held. A relaxation stops, often at its first step in the second functional, once it is predicted to gain under 4 meV more in the first or 8 meV in the second, and that gain is counted. One that runs out of steps may have up to 50 meV left. The size correction (after Kumagai and Oba) uses a static permittivity of 51 to 102 by axis. Of three sites it is on the one that is lowest at a charge of +2, by 0.18 and 0.53 eV in PBEsol. Its other charges were started only there, and on another site its levels may differ. Of the twelve sites that O has, only three were calculated.", "VASP then ran HSE06 on four of the defect's structures and on the perfect cell, with the atoms held. Those are the states that were stable in r²SCAN or might become so, and the hybrid hasn't tested any other charge. The valence-band top is the perfect cell's highest level, moved by r²SCAN's step from its k-point to the true top, and the gap of 3.8 eV is HSE06's by our DFT code. These values leave out spin–orbit coupling, which narrows the ground state's gap by 0.13 eV.", "As the Fermi level rises through the gap, the defect's charge seems to go from +2 to 0. (+2/0) lies 3.00 eV above the valence-band top and 0.83 eV below the conduction-band bottom. It takes more than one electron at once (negative U), and there the charge +1 lies 0.29 eV higher. No negative state was found to be stable in the gap.", "Counting from the valence-band top, the study from r²SCAN's energies, in the same gap, has (+2/0) at 2.96 eV.", "At a charge of +2, its 2 nearest Ti (at first 1.85 to 2.09 Å away) move about 0.2 Å outwards. At a charge of 0, its 2 nearest Ti (at first 1.85 to 2.09 Å away) move about 0.15 Å outwards.", "At a charge of +2, HSE06 leaves a force of 0.7 eV/Å, net of any in the perfect cell, on an atom, so that state might gain up to some tenths of an eV by relaxing.", "No run was made at a negative charge, since the search stops where PBEsol shows no level of the defect's own for more electrons, so such a state isn't ruled out.", "The study in r²SCAN has these doubts, which the hybrid hasn't tested. A separate search, for the crystal's neutral vacancies, which our DFT code relaxed from a learned potential's guesses, found this defect lower, with a formation energy at the valence-band top of 1.61 eV at a charge of 0, though perhaps on another site. So a stable charge or a level may be missing or wrong here.", "The remaining notes are on the crystal's structure and ground state.", "The ground state's band edges weren't searched for again with spin–orbit coupling, so its gap with that may be too wide.", "Without spin–orbit coupling, a wide gap in r²SCAN of an oxide of Bi is typically within about 10% of the measured edge of absorption."]}, "run_times": {"this_property": ["Our DFT code, r²SCAN single point (38 atoms, 24 k-points): 41 s on 4 vCPUs (AMD EPYC).", "Our DFT code, HSE06 single point with band energies (38 atoms, 30 k-points, bands at 4 k-points): 5.2 min on 32 vCPUs (AMD EPYC).", "Our DFT code, r²SCAN single point with band energies (38 atoms, 50 k-points, bands at 4 k-points): 23 s on 16 vCPUs (AMD EPYC).", "Our DFT code, r²SCAN DFPT Γ-point phonons, permittivity and Born charges with their ground state (38 atoms, 40 k-points, further k-points of its own for the field's response): 6.8 min on 16 vCPUs (AMD EPYC).", "Our DFT code, r²SCAN DFPT Γ-point phonons with their ground state (38 atoms, 120 k-points): 25 min on 16 vCPUs (AMD EPYC).", "pydefect, finite-size charge corrections, 14 runs: 2 to 22 s each on 4 vCPUs (AMD EPYC), summing to 70 s.", "Its runs, timed or not, include those on the perfect crystal, and the semilocal search for the defect's structures."]}}